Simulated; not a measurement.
{"formula": "CH5N3", "space_group": "P2_12_12_1", "property": "refractive index and optical absorption", "method": {"name": "r²SCAN+rVV10 by independent particles, moved to HSE06's gap, without excitons, local fields, phonons or spin–orbit coupling", "program": "dft", "known_error": "In our tests on three crystals of molecules or rare-gas atoms the refractive index was 6 to 9% too high, partly because their relaxed cells are denser than the measured ones."}, "notes": ["Local fields, which are strong in a molecule or a molecular ion, would lower the index most along its bonds, and can halve the birefringence.", "The onsets rest on HSE06's gap, which is too narrow in such crystals, and leave out excitons, which lower a real edge and so take back much of that error, or reverse it. In our two tests, that gap lay 0.3 and 0.4 eV above the measured edge of absorption.", "The remaining notes are on the crystal's structure and ground state.", "In a crystal of molecules, the gap in r²SCAN+rVV10 was typically 35 to 45% narrower than by G₀W₀ in our tests."], "structure": {"cell": {"a": 6.363, "b": 6.463, "c": 7.135}, "sites": [["C", "4a", 0.2364, 0.0197, 0.2108], ["H", "4a", 0.1023, 0.1536, 0.8728], ["H", "4a", 0.1096, 0.5802, 0.9151], ["H", "4a", 0.1406, 0.5158, 0.4246], ["H", "4a", 0.181, 0.4106, 0.0834], ["H", "4a", 0.2203, 0.3437, 0.5889], ["N", "4a", 0.1078, 0.1462, 0.172], ["N", "4a", 0.1237, 0.1194, 0.7344], ["N", "4a", 0.2323, 0.5347, 0.0031]], "relaxed_in": "r²SCAN+rVV10", "starting_structure": "a calculated one from the Materials Project"}, "values": {"refractive_index_at_long_wavelengths": 1.67, "electronic_permittivity": 2.78, "refractive_index_at_589_nm": 1.69, "refractive_index_at_589_nm_by_polarisation": {"along a": 1.75, "along b": 1.75, "along c": 1.56}, "birefringence_at_long_wavelengths": 0.178, "birefringence_at_589_nm": 0.192, "abbe_number": 45, "onset_of_direct_absorption_at_1_per_μm_eV": 6.22, "onset_above_band_gap_eV": 0.28, "onset_of_direct_absorption_at_10_per_μm_eV": 7.06, "direct_absorption_at_589_nm_per_μm": 0, "efficiency_of_an_ideal_solar_cell_0.5_μm_thick_by_direct_absorption_percent": 0.0}, "ground_state": {"method": "r²SCAN+rVV10", "program": "dft", "energy_above_hull_meV_per_atom": 85, "magnetic_order": "none"}, "notes_on_the_results": {"notes": ["Every transition is moved up by 1.06 eV, which makes the least direct gap 5.99 eV, as in HSE06. The band gap in HSE06 is 5.93 eV, and without phonons nothing is absorbed between the two.", "The transition across r²SCAN+rVV10's least direct gap, at Γ, is forbidden or nearly so: its Kane energy 2|p|²/m is under 0.01 eV. The first transition at that point whose mean Kane energy is 1 eV or more lies 1.63 eV higher.", "Some polarisation reaches 1 per μm at 6.14 eV, and at 6.67 eV all of them do, a spread of 0.53 eV. By axis, it is first reached at 6.25 eV along a, 6.14 eV along b and 6.67 eV along c.", "Up to 13 eV, the mean ε₂, smoothed by 0.1 eV, has peaks of 9.6 at 8.1 eV and 2.7 at 11.2 eV."]}, "run_times": {"this_property": ["HSE06 single point with band energies (36 atoms, 3×3×3 k-mesh, bands at 9 k-points): 23 s on 16 vCPUs (AMD EPYC).", "r²SCAN+rVV10 single point with independent-particle optics (36 atoms, 54 k-points, 126 bands, k·p interpolation between the k-points): 47 s on 4 vCPUs (AMD EPYC).", "r²SCAN+rVV10 single point with independent-particle optics (36 atoms, 54 k-points, 1 k-point for the optics, 55 empty bands): 15 s on 16 vCPUs (AMD EPYC).", "Together these used 13 vCPU-minutes."]}}